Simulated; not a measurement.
{"fragment": "CHCCCHO", "formula": "C4H2O", "face": "Mo(110)", "about": "Part of a network of reactions for the thermal atomic layer deposition of Mo on itself. The slab was cut from the crystal at rev-vdW-DF2's lattice (a = 3.149 Å), and is 6.7 Å thick, with its lowest 50% of atoms held. In rev-vdW-DF2's tests of this slab with Cl, CO and an adatom, a finer k-mesh than the energies' moved an energy of adsorption by up to 0.03 eV (1.5%), a wider cell (where the site was the same) by 0.02 eV (0.8%), and more held layers by 0.02 eV (0.9%), where the percentages are of those energies' mean size. ", "method": "Plane-wave PAW DFT. rev-vdW-DF2 made the structures and vibrations, from starts that learned potentials proposed, and r²SCAN+rVV10, optB88-vdW and RPBE are single points on those structures. optB88-vdW is close kin to rev-vdW-DF2, so their agreement shows little, and RPBE has no dispersion, so it binds large fragments too weakly. A star marks what is adsorbed. Each fragment is alone in its cell on a clean face, where a film that grows is crowded and rough. Energies are electronic, with no zero-point energy unless they say so. The slab is Mo64, with its lowest 32 atoms held, in a cell of 1.12 nm² by 22.5 Å, with a dipole correction. Its k-mesh is 2×2 shifted for structures and 3×3 for energies, which are extrapolated from a Gaussian smearing of 0.2 eV. Each energy had a search for lower electronic states. rev-vdW-DF2's also tested for a magnet, and the other methods have spin only where it found one. Free molecules and solids were relaxed in rev-vdW-DF2 too, in cells and meshes of their own, and each method has one cutoff for them and the slab. Atoms count as bonded within 1.22 times the sum of their covalent radii plus 0.1 Å, and hollows of different stacking aren't told apart. Wavenumbers are with the slab held still, so by the reduced mass the stretch of a bond to one of its atoms is too low, by up to about half where that atom is much the lighter.", "search": "The learned potential PET-MAD relaxed 112 starts, which were made by docking it at random sites. It then tried 96 changes to the lowest. Another learned potential relaxed 144 more starts. DFT relaxed 3 of the proposed structures.", "known_errors": ["Against 9 binding energies of H, O and small molecules on Ru, Rh and Ir, derived from measurements, the mean absolute error was 0.33 eV (29% of the mean size) in rev-vdW-DF2, 0.49 (43%) in r²SCAN+rVV10, 0.33 (29%) in optB88-vdW and 0.29 (25%) in RPBE. In rev-vdW-DF2, all of them were too strong. RPBE's error is mostly that of NH₃ and two alkanes, which it binds too weakly or not at all. In rev-vdW-DF2, 7 differences between them of over 0.2 eV (0.61 on average) were 25% off, and 100% had the right sign. So rev-vdW-DF2 missed our pass mark (0.2 eV and 25%, with differences under 50% off and 85% right in sign). Trends between faces are barely tested. No measured case had a halogen, a precursor or a large ligand, or was on Mo or a compound.", "A random 75 early fragments were searched again, about three times as hard and from another seed. In rev-vdW-DF2 that found a state over 0.1 eV lower (3% of a mean formation energy) in 6 of them, by at most 0.8 eV. The larger ones among them had had about 50 to 65 starts on PET-MAD, where later ones have 112."], "formation_energy_eV": {"reaction": "4 CH4(g) + H2O(g) → CHCCCHO* + 8 H2(g)", "rev-vdW-DF2": 2.85, "r²SCAN+rVV10": 3.23, "optB88-vdW": 2.94, "RPBE": 4.62, "range": "1.77 eV, 52% of their mean size (0.38 eV without RPBE)", "signs": "agree"}, "in_rev-vdW-DF2": {"bonded": "C to 3 Mo (×2); C to 2 Mo (×2); O to 2 Mo", "bonds_to_the_slab_Å": {"C1–Mo(s)": [2.14, 2.28, 2.34], "C3–Mo(s)": [2.22, 2.23, 2.25], "C4–Mo(s)": [2.23, 2.24], "C5–Mo(s)": [2.46, 2.64], "O7–Mo(s)": [2.12, 2.22]}, "own_bonds_Å": {"C1–H2": 1.1, "C1–C3": 1.43, "C3–C4": 1.42, "C4–C5": 1.4, "C5–H6": 1.09, "C5–O7": 1.38}, "bader_charge_e": -2.11, "bader_charges_e": {"C1": -0.59, "H2": 0.07, "C3": -0.52, "C4": -0.43, "C5": 0.39, "H6": 0.08, "O7": -1.1}, "work_function_eV": {"clean": 4.84, "with_it": 4.55}, "d_band_centre_of_the_bonded_atoms_when_clean_eV": -0.21, "largest_move_of_a_slab_atom_Å": 0.17, "wavenumbers_cm-1": "195 235 287 304 329 378 427 458 487 517 575 708 763 899 981 1037 1176 1283 1438 2943 3041", "poses_and_their_eV_above_it_on_the_structures_mesh": [["C to 3 Mo (×2); C to 2 Mo (×2); O to 2 Mo", 0.0], ["C to 3 Mo (×3); C to 1 Mo; O to 2 Mo", 0.19], ["C to 3 Mo (×4); O to 3 Mo", 0.31]], "structure_Å": "C1 0.00 0.00 1.55; H2 -0.47 0.17 2.53; C3 1.12 -0.88 1.51; C4 1.14 -2.28 1.72; C5 2.20 -3.13 2.07; H6 2.93 -2.92 2.86; O7 2.05 -4.46 1.74; Mo(s) -0.35 -1.83 0.14; Mo(s) -1.25 0.84 0.03; Mo(s) 1.54 0.80 0.07; Mo(s) 2.54 -1.77 0.04; Mo(s) 3.39 -4.43 0.10; Mo(s) 0.58 -4.37 0.08"}, "run_times": ["a search for a fragment's poses with the learned potential PET-MAD (71 atoms): 414 s on 16 vCPUs (AMD EPYC).", "relaxations with a learned potential, and not DFT (71 atoms): 16 s on one shared H100.", "rev-vdW-DF2 relaxation of a slab, 4 runs (64 to 71 atoms): 29 to 139 s each on 16 vCPUs (AMD EPYC).", "rev-vdW-DF2 single point on a slab, with a search for lower electronic states, 3 runs (64 to 71 atoms): 19 to 364 s each on 16 vCPUs (AMD EPYC).", "r²SCAN+rVV10 single point on a slab, with a search for lower electronic states, 2 runs (64 to 71 atoms): 123 to 189 s each on 16 vCPUs (AMD EPYC).", "optB88-vdW single point on a slab, with a search for lower electronic states, 2 runs (64 to 71 atoms): 37 to 74 s each on 16 vCPUs (AMD EPYC).", "RPBE single point on a slab, with a search for lower electronic states, 2 runs (64 to 71 atoms): 32 to 54 s each on 16 vCPUs (AMD EPYC).", "rev-vdW-DF2 force constants of an adsorbate by finite differences in the DFT code, 2 runs (71 atoms): 300 to 418 s each on 16 vCPUs (AMD EPYC)."]}